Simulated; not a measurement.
{"step": "Ir(CH2CHCH2)(CO)3* + O* → Ir(CH2CHCH2)(CO)2* + CO2*", "covered_by": "O*, 12 in the cell, or 7.4 a nm²", "face": "Ir(111)", "about": "Part of a network of reactions for the thermal atomic layer deposition of Ir on itself. The slab was cut from the crystal at rev-vdW-DF2's lattice (a = 3.859 Å), and is 11.1 Å thick, with its lowest 67% of atoms held. In rev-vdW-DF2's tests of this slab with Cl, CO and an adatom, a finer k-mesh than the energies' moved an energy of adsorption by up to 0.02 eV (1.0%), a wider cell (where the site was the same) by 0.05 eV (2.3%), and more held layers by 0.06 eV (2.9%), where the percentages are of those energies' mean size.", "method": "Plane-wave PAW DFT in our DFT code. rev-vdW-DF2 made the structures and vibrations, from starts that learned potentials proposed, and r²SCAN+rVV10, optB88-vdW and RPBE are single points on those structures. optB88-vdW is close kin to rev-vdW-DF2, so their agreement shows little. RPBE has no dispersion, so it binds large fragments too weakly, to the slab and to each other. A star marks what is adsorbed. Energies are electronic, with no zero-point energy unless they say so. PET-MAD ran with D3 dispersion. The slab is Ir150, with its lowest 100 atoms held, in a cell of 1.61 nm² by 30 Å, with a dipole correction. Its k-mesh is 2×2 shifted for structures and 3×3 shifted for energies, which are extrapolated from a Gaussian smearing of 0.2 eV. Each energy had a search for lower electronic states. rev-vdW-DF2's also tested for a magnet, and the other methods have spin only where it found one. In a bond or a structure the slab's atoms are marked (s) and the layer's (l), and z is from the slab's highest atom under the layer alone. Atoms count as bonded within 1.22 times the sum of their covalent radii plus 0.1 Å, and hollows of different stacking aren't told apart. Wavenumbers are with the slab held still, so by the reduced mass the stretch of a bond to one of its atoms is too low, by up to about half where that atom is much the lighter. The layer is held still too, so the stretch of a heavy atom's bond to one of its light atoms can be several times too low. The layer's copies are spectators, and whatever the equation names is added to them. Every structure has that same count, which stay whole on the slab but are arranged anew, and its energy is taken against the layer alone, as its own search arranged it, which needn't be the lowest way. What is added can squeeze the spectators into the rest of a small cell, which can cost more than on a wide face at this coverage. Only a metal atom that is added, bare or in a complex, may bond to spectators, and not if one of its ligands is their like. Any other bond to one counts as another species, and so as another step. Whether such a layer would form, or last at a process's temperature, isn't tested here. Each reactant and product is at its lowest found, in a cell of its own with the whole layer. But Ir(CH2CHCH2)(CO)3* was sought by landing the free molecule, so a lower form may lie behind a barrier. A path may pass through such a form, and the values still count from the given one.", "the_layer_alone_in_rev-vdW-DF2": {"copies_by_their_bonds": {"O to 3 Ir": 12}}, "search": "The learned potential PET-MAD began 36 scans and 80 guesses with the bonds half made, tried tops in 32 further arrangements of the spectators, and refined the lowest. Another search began from a low pose of Ir(CH2CHCH2)(CO)3* that DFT had relaxed. DFT tried only the lowest few paths, and a lower one may exist. Moves between sites, of the spectators too, are taken to be faster than the step.", "known_errors": ["Against 15 barriers of small molecules on Ru, Rh, Ir and NiAl, derived from measurements (three are those of functionals that match molecular beams, one of them RPBE), the mean absolute error was 0.41 eV (46% of the mean size) in rev-vdW-DF2, 0.50 (55%) in r²SCAN+rVV10, 0.35 (39%) in optB88-vdW and 0.16 (18%) in RPBE. On average rev-vdW-DF2 put the 7 from the gas 0.56 eV (77%) too low, the 5 splittings on the surface 0.29 eV (31%) too low and the 3 recombinations 0.28 eV (22%) too high. In rev-vdW-DF2, 29 differences between them of over 0.2 eV (0.87 on average) were 58% off, and 86% had the right sign. So rev-vdW-DF2 missed our pass mark (0.2 eV and 25%, with differences under 50% off and 85% right in sign). RPBE met it. Trends between faces are barely tested. No measured case had a halogen, a precursor or a large ligand, or was on Mo or a silicide.", "In all 26 whole reactions that were checked against tabulated enthalpies (of metal halides, carbonyls and RuO₄), all four methods put the way from the gaseous precursor to the film too far uphill, by a mean 1.6 to 1.9 eV a molecule (47% to 57% of the mean size). Their spread doesn't show this error, and how it's shared among the steps is unknown.", "That check is of clean faces. Among spectators only two values were checked, water's binding among O on Ru and CO's barrier to burning among O on Rh (with 0.44 of a layer, against the measured 0.5), and the mean absolute error was 0.18 eV (20% of the mean size) in rev-vdW-DF2, 0.33 (37%) in r²SCAN+rVV10, 0.18 (21%) in optB88-vdW and 0.27 (30%) in RPBE. These are too few for a pass.", "A lower arrangement may exist. A fragment that is no step's reactant has seldom had such a start.", "It found one for 1 of the 2 that had none.", "In 14 random cases with no spin in the narrower cells, VASP's r²SCAN+rVV10 gave the saddles' heights over their two ends within 0.008 eV of this program's on average (1.0% of their mean size), and 0.04 eV at worst."], "outcome": "The top is a saddle that was converged on DFT's forces, with a negative curvature along its mode. DFT relaxations from its two sides gave the structures before and after it. Those could stop at 0.05 eV/Å, so either may be a shelf and no true minimum.", "top_above_the_reactants_eV": {"covered": {"r²SCAN+rVV10": 1.78, "optB88-vdW": 1.63, "RPBE": 1.78}}, "rates": {"about": "By transition-state theory, at kT/h over the highest in free energy of the top and the two sides, with no tunnelling, diffusion or count of equivalent paths. Where two fragments meet, a constant is per site, and is to be multiplied by both coverages. The adsorbate's atoms vibrate harmonically on a rigid slab, with imaginary modes and those under 50 cm⁻¹ raised to that, which understates the entropy of what is loosely bound. They leave out the layer's own vibrations and the entropy of its arrangements. The products apart have no energy here, so no rise to them is counted.", "°C": [200, 300, 400], "forward": {"rev-vdW-DF2_zero_point_change_to_the_top_eV": -0.03, "rev-vdW-DF2_prefactor_over_the_top_at_300_°C_per_s": "2.3e+13", "log10_rate_constant_per_s": {"rev-vdW-DF2": [-4.7, -1.5, 0.7], "r²SCAN+rVV10": [-5.3, -2.0, 0.3], "optB88-vdW": [-3.6, -0.6, 1.5], "RPBE": [-5.2, -2.0, 0.4], "range": [1.7, 1.4, 1.2], "range_without_RPBE": [1.7, 1.4, 1.2]}}}, "in_rev-vdW-DF2": {"apart": {"Ir(CH2CHCH2)(CO)3*": "Ir to 3 Ir; C to 1 Ir (×2); C to 3 Ir", "O*": "O to 3 Ir"}, "along_the_path": {"before": {"eV_against_the_top_on_the_structures_mesh": -0.57, "parting_Ir1–C14_Å": 2.5, "forming_C14–O16_Å": 2.8, "bonded": "Ir to 3 Ir; C to 1 Ir (×3); O to 3 Ir"}, "top": {"eV_against_the_top_on_the_structures_mesh": 0.0, "parting_Ir1–C14_Å": 2.72, "forming_C14–O16_Å": 1.97, "bonded": "Ir to 3 Ir; C to 1 Ir (×3); O to 2 Ir"}, "after": {"eV_against_the_top_on_the_structures_mesh": -0.47, "parting_Ir1–C14_Å": 2.89, "forming_C14–O16_Å": 1.37, "bonded": "Ir to 3 Ir; C to 1 Ir (×3); O to 2 Ir"}}, "at_the_top": {"bonds_to_the_slab_Å": {"Ir1–Ir(s)": [2.6, 2.73, 2.82], "C5–Ir(s)": [2.22], "C7–Ir(s)": [2.13], "C14–Ir(s)": [1.95], "O16–Ir(s)": [2.05, 2.06]}, "own_bonds_Å": {"Ir1–C2": 2.14, "C2–C5": 1.49, "C5–C7": 1.5, "Ir1–C10": 1.86, "C10–O11": 1.15, "Ir1–C12": 1.91, "C12–O13": 1.15, "C14–O15": 1.17}, "bader_charge_e": -0.44, "bader_charges_e": {"Ir1": 0.57, "C2": -0.08, "C5": -0.08, "C7": -0.11, "C10": 1.01, "O11": -1.07, "C12": 1.0, "O13": -1.07, "C14": 1.0, "O15": -1.1, "O16": -0.72}, "work_function_eV": {"the_layer_alone": 6.26, "with_it": 5.84}, "wavenumbers_cm-1": "335i 54 56 68 79 88 97 136 145 155 175 235 263 295 342 366 374 413 423 442 449 463 510 511 516 547 561 572 726 807 848 929 1047 1052 1066 1105 1165 1261 1397 1422 1884 2007 2052 2912 2955 2963 3025 3070", "to_the_nearest_spectators_Å": ["H9–O(l) 2.88", "Ir1–O(l) 3.01", "H6–O(l) 3.12"], "structure_Å": "Ir1 0.00 0.00 2.19; C2 -1.71 -0.95 3.07; H3 -1.36 -1.49 3.97; H4 -2.39 -0.15 3.37; C5 -2.33 -1.92 2.12; H6 -3.41 -2.04 2.37; C7 -1.62 -3.23 2.00; H8 -0.63 -3.24 2.48; H9 -2.21 -4.09 2.34; C10 1.14 -1.23 2.99; O11 1.84 -1.99 3.50; C12 0.20 1.25 3.62; O13 0.41 1.99 4.47; C14 -1.96 1.86 1.85; O15 -2.62 1.93 2.82; O16 -1.38 3.71 1.51; Ir(s) 0.07 -1.16 -0.14; Ir(s) -1.36 1.16 0.13; Ir(s) 1.37 1.16 0.02; Ir(s) -2.62 -1.22 0.03; Ir(s) -1.28 -3.49 -0.09; Ir(s) -2.61 3.62 -0.14; Ir(s) 0.00 3.65 -0.01; O(l) -1.30 -6.60 1.27; O(l) 2.83 0.37 1.26; O(l) -5.27 -4.27 1.24"}}, "notes": ["Some of the clean face's values are from a cell of another width.", "The clean face's top is no saddle.", "The two faces' tops are bound in unlike ways, so their difference includes a change of path."], "doubts": ["Some of these results are doubtful; see the notes after them."], "notes_on_the_results": {"doubts": ["Ir(CH2CHCH2)(CO)3* has a ligand that touches its Ir only by another atom than the usual C, which is 2.72 Å away.", "In rev-vdW-DF2 2 of 6 starts of Ir(CH2CHCH2)(CO)3* didn't stay as they were. The lowest of those became Ir(CH2CHCH2)(CO)2* + CO*, 0.44 eV above the given state, which may be short-lived.", "Ir(CH2CHCH2)(CO)3* on the clean face has a ligand that touches its Ir only by another atom than the usual C, which is 2.81 Å away.", "Ir(CH2CHCH2)(CO)3* on the clean face is 0.35 eV higher in rev-vdW-DF2 in the lowest pose found with no bond past the usual limit.", "In rev-vdW-DF2 2 of 6 starts of Ir(CH2CHCH2)(CO)3* on the clean face didn't stay as they were. The lowest of those became Ir(CH2CHCH2)(CO)2* + CO*, 0.31 eV below the given state, which may be short-lived.", "On PET-MAD 58 of 112 starts of Ir(CH2CHCH2)(CO)3* on the clean face broke up, so it may split as it lands. Its state is only the lowest that stayed whole."]}, "run_times": ["a search for a fragment's layers with the learned potential PET-MAD (179 atoms): 2,130 s on 16 vCPUs (AMD EPYC).", "anneals by molecular dynamics, and relaxations with a learned potential, and not DFT (162 atoms): 146 s on one shared H100.", "relaxations with a learned potential, and not DFT (162 atoms): 1 s on one shared H100.", "rev-vdW-DF2 relaxation of a slab in our DFT code, 4 runs (162 atoms): 179 to 242 s each on 16 vCPUs (AMD EPYC).", "a run of our DFT code that needed more memory, 3 runs (162 to 178 atoms): 199 to 1,025 s each on 16 vCPUs (AMD EPYC, Intel Xeon).", "rev-vdW-DF2 single point on a slab in our DFT code, with a search for lower electronic states, 3 runs (162 to 178 atoms): 805 to 1,369 s each on 32 vCPUs (AMD EPYC, Intel Xeon).", "a search for a fragment's poses with the learned potential PET-MAD (165 atoms): 4,742 s on 16 vCPUs (AMD EPYC).", "a search for a step's saddles with the learned potential PET-MAD, 3 runs (166 to 178 atoms): 4,661 to 11,618 s each on 16 vCPUs (AMD EPYC, Intel Xeon).", "a search for a fragment's poses among spectators with the learned potential PET-MAD (177 atoms): 2,349 s on 16 vCPUs (Intel Xeon).", "rev-vdW-DF2 search for a saddle and its ends in our DFT code, with the learned potential PET-MAD choosing the steps, 2 runs (178 atoms): 6,825 to 37,686 s each on 16 vCPUs (Intel Xeon).", "r²SCAN+rVV10 single point on a slab in our DFT code, with a search for lower electronic states, 2 runs (162 to 178 atoms): 582 to 880 s each on 16 vCPUs (AMD EPYC).", "optB88-vdW single point on a slab in our DFT code, with a search for lower electronic states, 2 runs (162 to 178 atoms): 315 to 377 s each on 16 vCPUs (AMD EPYC, Intel Xeon).", "RPBE single point on a slab in our DFT code, with a search for lower electronic states, 2 runs (162 to 178 atoms): 204 to 355 s each on 16 vCPUs (Intel Xeon).", "rev-vdW-DF2 single point on a slab in our DFT code, with a search for lower electronic states (162 atoms): 308 s on 16 vCPUs (Intel Xeon).", "rev-vdW-DF2 force constants of an adsorbate by finite differences in our DFT code, 3 runs (178 atoms): 2,020 to 4,060 s each on 16 vCPUs (AMD EPYC, Intel Xeon)."]}